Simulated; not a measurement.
{"formula": "Zr2NbMoC4", "space_group": "R3m", "property": "orbital make-up of the electronic states", "method": {"name": "r²SCAN, with Löwdin's projections of the states", "program": "our DFT code", "known_error": "In our tests on 61 crystals, our DFT code and VASP agreed within 0.05 eV on a centre and 1 point on a share nine times in ten, but another choice of orbitals often changes a share by 10 to 60% of itself, and typically moves a centre by 0.1 eV, or by 0.3 for an early metal's d and 0.7 for a metal's p."}, "notes": ["Our DFT code projects the states on free atoms' orbitals, made orthogonal by Löwdin's method, and our own script averages over energy, so counts and shares are approximate.", "A shell's centre is the mean energy of the middle 80% of its filled states, over all its element's atoms, and its marks are the means around their 10% and 90% points. Its count includes its share of the bonds, so a formally empty shell has one too.", "Energies are from the Fermi level, and states are counted down to −17 eV. A shell may have gaps between its marks, so its centre is a mean and needn't be a level. Weight in a distant band can pull a mark far out, and the centre too.", "Densities of states are of both spins, and are converged to about 5%, except beside narrow peaks and in dips. Those at the Fermi level are averaged over about 0.1 eV, so beside a steep edge they take in its tail.", "The rest of the states lies in shells that aren't named, such as most elements' outer s, or in no orbital, as between the atoms. Most metals' empty p shells aren't projected on, so their neighbours' counts and shares take in part of that weight."], "structure": {"cell": {"a": 3.233, "c": 31.389}, "sites": [["Zr", "3a", 0, 0, 0], ["Zr", "3a", 0, 0, 0.2457], ["Nb", "3a", 0, 0, 0.4932], ["Mo", "3a", 0, 0, 0.7493], ["C", "3a", 0, 0, 0.1206], ["C", "3a", 0, 0, 0.3772], ["C", "3a", 0, 0, 0.6227], ["C", "3a", 0, 0, 0.8678]], "relaxed_in": "r²SCAN", "starting_structure": "a calculated one from the Materials Project"}, "values": {"filled_shells": {"Zr 4d": {"electrons_per_atom": 2.8, "centre_eV": null, "lower_mark_eV": null, "upper_mark_eV": -1.7}, "Nb 4d": {"electrons_per_atom": 3.8, "centre_eV": null, "lower_mark_eV": null, "upper_mark_eV": -1.4}, "Mo 4d": {"electrons_per_atom": 4.8, "centre_eV": null, "lower_mark_eV": null, "upper_mark_eV": -0.7}, "C 2p": {"electrons_per_atom": 3.3, "centre_eV": -3.82, "lower_mark_eV": -5.9, "upper_mark_eV": -1.4}}, "states_at_the_fermi_level_per_eV_per_atom": 0.28, "mean_states_per_eV_per_atom_in_ranges_from_the_fermi_level": {"−1.5 to 0 eV": 0.27, "−0.3 to 0 eV": 0.37, "0 to 0.3 eV": 0.32, "0 to 1.5 eV": 0.45}, "shares_at_the_fermi_level_percent": {"Mo 4d": 29, "C 2p": 27, "Nb 4d": 22, "Zr 4d": 19, "the rest": 4}, "states_at_the_fermi_level_per_eV_per_atom_of_its_element": {"Zr 4d": 0.21, "Nb 4d": 0.49, "Mo 4d": 0.65, "C 2p": 0.15}}, "ground_state": {"method": "r²SCAN", "program": "our DFT code", "energy_above_hull_meV_per_atom": 91, "magnetic_order": "none"}, "notes_on_the_results": {"notes": ["Part of Zr 4d lies far down, among the s bands, which pull its lower mark down to −10.1 eV, and can pull its centre too, which comes out at −3.99 eV, so neither is given as a value.", "Part of Nb 4d lies far down, among the s bands, which pull its lower mark down to −10.2 eV, and can pull its centre too, which comes out at −4.56 eV, so neither is given as a value.", "Part of Mo 4d lies far down, among the s bands, which pull its lower mark down to −9.1 eV, and can pull its centre too, which comes out at −4.18 eV, so neither is given as a value.", "Within 1.5 eV of the Fermi level the density of states, per eV and atom and averaged over about 0.1 eV, is highest (0.55) at +0.65 eV. Within 1.5 eV of the Fermi level it is lowest (0.17) at the lower end of that range."]}, "run_times": {"this_property": ["Our DFT code, r²SCAN single point with density of states (8 atoms, 13×13×13 k-mesh, 23×23×23 k-mesh for the density of states): 47 s on 16 vCPUs (AMD EPYC)."]}}